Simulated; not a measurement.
{"formula": "Mn2VGa", "space_group": "Fm-3m", "property": "relaxed structure and ground state", "method": {"name": "PBEsol", "program": "dft", "in_general": "The crystal is relaxed with density functional theory in a plane-wave PAW code, using PBEsol, a GGA functional, with spin. DFT starts from a learned potential's guess (PET-MAD or PET-OMat) where that lies near the starting structure, and from the starting structure too where the guess goes far. A few collinear magnetic orders are tried wherever a moment survives, and the relaxation keeps the starting symmetry unless such an order lowers it. All this is at 0 K, for perfectly ordered crystals, without zero-point energy, spin–orbit coupling, a Hubbard U or long-range dispersion forces."}, "structure": {"cell": {"a": 5.734}, "sites": [["Mn", "8c", 0.25, 0.25, 0.25], ["V", "4a", 0, 0, 0], ["Ga", "4b", 0.5, 0.5, 0.5]], "relaxed_in": "PBEsol", "starting_structure": "a calculated one from the Materials Project", "before_relaxation": {"space_group": "Fm-3m", "cell": {"a": 6.058}, "sites": [["Mn", "8c", 0.25, 0.25, 0.25], ["V", "4a", 0, 0, 0], ["Ga", "4b", 0.5, 0.5, 0.5]]}}, "values": {"volume_Å3_per_atom": 11.78, "density_g_per_cm3": 8.12, "formation_energy_eV_per_atom": -0.222, "band_gap_eV": 0.0, "magnetic_order": "ferrimagnetic", "net_spin_moment_μB_per_formula_unit": 1.94, "largest_atomic_spin_moment_μB": 1.28}, "notes_on_the_results": {"notes": ["Relaxed Mn₂VGa: space group Fm-3m, 4 atoms in the primitive cell, 11.78 Å³ per atom, 8.12 g/cm³", "Neighbours: Mn has 4 V at 2.48 Å, 4 Ga at 2.48 Å and 6 Mn at 2.87 Å. V has 8 Mn at 2.48 Å and 6 Ga at 2.87 Å. Ga has 8 Mn at 2.48 Å and 6 V at 2.87 Å.", "Formation energy: −0.222 eV per atom, from α-Mn (space group I-43m, taken as ferrimagnetic, unlike the real metal), bcc V (space group Im-3m) and α-Ga (space group Cmce).", "Magnetism: ferrimagnetic, with a net moment of 1.94 μB per formula unit (μ₀M = 0.479 T). Spins are opposed in all of the Mn–V pairs at 2.48 Å and in none of the Mn–Mn pairs at 2.87 Å. The moments within atomic spheres, whose radii are about 0.4 of each atom's shortest bond and so grow with it, are Mn 1.28, V −0.62 μB.", "This is the lowest state found from 14 collinear starts. On the structure relaxed from parallel spins, rougher runs with fewer k-points give the states these energies in meV per Mn or V atom, by the share of pairs that are opposed: this order (all of Mn–V at 2.48 Å and none of Mn–Mn at 2.87 Å), 0; 3/4 of Mn–V at 2.48 Å and half of Mn–Mn at 2.87 Å (1.0 μB on Mn and 0.2 μB on V), +37; 2/3 of Mn–Mn at 2.87 Å (0.9 μB on Mn and no moment on V), +43. Some spins of a parallel start turned over by themselves, so there is no relaxed parallel state to compare with. The list leaves out the state without moments, which lies at +59.", "Band gap (PBEsol): none, so it is a metal. The density of states at the Fermi level, averaged over about 0.1 eV, is 0.80 per eV per atom. Its spin polarisation is 90%, in favour of the minority spin."]}, "run_times": {"this_calculation": ["PBEsol single point, 8 runs (spin-polarised): from 4 s (4 atoms, 6×6×6 k-mesh) to 30 s (8 atoms, 432 k-points, light settings) on 4 vCPUs, summing to 2.0 min.", "PBEsol single point (8 atoms, 432 k-points, spin-polarised, light settings): 14 s on 16 vCPUs (AMD EPYC).", "PBEsol relaxation, 3 runs (spin-polarised): from 9 s (4 atoms, 9×9×9 k-mesh, 5 steps) to 16 s (8 atoms, 392 k-points, 6 steps) on 4 vCPUs, summing to 41 s.", "PBEsol single point, 12 runs: from 4 s (4 atoms, 9×9×9 k-mesh, light settings) to 25 s (8 atoms, 432 k-points, spin-polarised, light settings) on 4 vCPUs, summing to 2.3 min.", "PBEsol single point with band energies (4 atoms, 16×16×16 k-mesh, bands at 145 k-points, spin-polarised): 14 s on 4 vCPUs (AMD EPYC).", "Together these used 25 vCPU-minutes."]}}